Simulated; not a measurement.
{"fragment": "CH3OH", "formula": "CH4O", "covered_by": "O*, 12 in the cell, or 11.9 a nm²", "face": "Rh(111)", "about": "Part of a network of reactions for the thermal atomic layer deposition of Rh on itself. The slab was cut from the crystal at rev-vdW-DF2's lattice (a = 3.811 Å), and is 6.6 Å thick, with its lowest 50% of atoms held. In rev-vdW-DF2's tests of this slab with Cl, CO and an adatom, a finer k-mesh than the energies' moved an energy of adsorption by up to 0.01 eV (0.6%), a wider cell (where the site was the same) by 0.04 eV (2.1%), and more held layers by 0.06 eV (3.0%), where the percentages are of those energies' mean size. The clean slab has no moment in rev-vdW-DF2, but r²SCAN+rVV10 has a magnetic state that is 3 meV an atom lower, which isn't used.", "method": "Plane-wave PAW DFT in our DFT code. rev-vdW-DF2 made the structures and vibrations, from starts that learned potentials proposed, and r²SCAN+rVV10, optB88-vdW and RPBE are single points on those structures. optB88-vdW is close kin to rev-vdW-DF2, so their agreement shows little. RPBE has no dispersion, so it binds large fragments too weakly, to the slab and to each other. A star marks what is adsorbed. Energies are electronic, with no zero-point energy unless they say so. PET-MAD ran with D3 dispersion. The slab is Rh64, with its lowest 32 atoms held, in a cell of 1.01 nm² by 25 Å, with a dipole correction. Its k-mesh is 2×2 shifted for structures and 3×3 shifted for energies, which are extrapolated from a Gaussian smearing of 0.2 eV. Each energy had a search for lower electronic states. rev-vdW-DF2's also tested for a magnet, and the other methods have spin only where it found one. In a bond or a structure the slab's atoms are marked (s) and the layer's (l), and z is from the slab's highest atom under the layer alone. Atoms count as bonded within 1.22 times the sum of their covalent radii plus 0.1 Å, and hollows of different stacking aren't told apart. Wavenumbers are with the slab held still, so by the reduced mass the stretch of a bond to one of its atoms is too low, by up to about half where that atom is much the lighter. The layer is held still too, so the stretch of a heavy atom's bond to one of its light atoms can be several times too low. The layer's copies are spectators, and whatever the equation names is added to them. Every structure has that same count, which stay whole on the slab but are arranged anew, and its energy is taken against the layer alone, as its own search arranged it, which needn't be the lowest way. What is added can squeeze the spectators into the rest of a small cell, which can cost more than on a wide face at this coverage. Only a metal atom that is added, bare or in a complex, may bond to spectators, and not if one of its ligands is their like. Any other bond to one counts as another species, and so as another step. Whether such a layer would form, or last at a process's temperature, isn't tested here.", "the_layer_alone_in_rev-vdW-DF2": {"copies_by_their_bonds": {"O to 3 Rh": 12}}, "known_errors": ["Against 9 binding energies of H, O and small molecules on Ru, Rh and Ir, derived from measurements, the mean absolute error was 0.33 eV (29% of the mean size) in rev-vdW-DF2, 0.49 (43%) in r²SCAN+rVV10, 0.33 (29%) in optB88-vdW and 0.29 (25%) in RPBE. In rev-vdW-DF2, all of them were too strong. RPBE's error is mostly that of NH₃ and two alkanes, which it binds too weakly or not at all. In rev-vdW-DF2, 7 differences between them of over 0.2 eV (0.61 on average) were 25% off, and 100% had the right sign. So rev-vdW-DF2 missed our pass mark (0.2 eV and 25%, with differences under 50% off and 85% right in sign). Trends between faces are barely tested. No measured case had a halogen, a precursor or a large ligand, or was on Mo or a compound.", "That check is of clean faces. Among spectators only two values were checked, water's binding among O on Ru and CO's barrier to burning among O on Rh (with 0.44 of a layer, against the measured 0.5), and the mean absolute error was 0.18 eV (20% of the mean size) in rev-vdW-DF2, 0.33 (37%) in r²SCAN+rVV10, 0.18 (21%) in optB88-vdW and 0.27 (30%) in RPBE. These are too few for a pass.", "A lower arrangement may exist. A fragment that is no step's reactant has seldom had such a start.", "Of 161 random states and tops on covered faces, a search twice as long from another seed found one lower by over 0.1 eV for 29 (18%), by 1.12 eV at most, and only a higher one for 25. It found one for 1 of the 2 that had none.", "In 14 random cases with no spin in the narrower cells, VASP's r²SCAN+rVV10 gave the saddles' heights over their two ends within 0.008 eV of this program's on average (1.0% of their mean size), and 0.04 eV at worst."], "search": "The learned potential PET-MAD relaxed 72 starts, and then 32 changes to the lowest. Another learned potential relaxed the lowest again. DFT relaxed 5 of the proposed structures.", "reaction": "CH3OH(g) → CH3OH*", "its_energy_eV": {"covered": {"rev-vdW-DF2": -0.79, "r²SCAN+rVV10": -1.03, "optB88-vdW": -0.9, "RPBE": -0.11, "range": "0.92 eV, 130% of their mean size (0.24 eV without RPBE)", "signs": "agree"}, "clean": {"rev-vdW-DF2": -0.66, "r²SCAN+rVV10": -0.82, "optB88-vdW": -0.7, "RPBE": -0.03}}, "rise_from_the_clean_face_eV": {"rev-vdW-DF2": -0.13, "r²SCAN+rVV10": -0.21, "optB88-vdW": -0.2, "RPBE": -0.08, "range": "0.13 eV, 84% of their mean size (0.08 eV without RPBE)", "signs": "agree"}, "in_rev-vdW-DF2": {"bonded": "O to 1 Rh", "bonded_on_the_clean_face": "O to 1 Rh", "bonds_to_the_slab_Å": {"O5–Rh(s)": [2.22]}, "own_bonds_Å": {"C1–H2": 1.1, "C1–H3": 1.1, "C1–H4": 1.09, "C1–O5": 1.45, "O5–H6": 0.98}, "bader_charge_e": 0.15, "bader_charges_e": {"C1": 0.43, "H2": 0.04, "H3": 0.05, "H4": 0.07, "O5": -1.04, "H6": 0.59}, "work_function_eV": {"the_layer_alone": 6.73, "with_it": 5.76}, "wavenumbers_cm-1": "68 120 145 182 190 277 605 954 1088 1132 1332 1422 1439 1444 2956 3033 3075 3459", "to_the_nearest_spectators_Å": ["H6–O(l) 1.93", "H4–O(l) 2.35", "C1–O(l) 3.03"], "structure_Å": "C1 0.00 0.00 3.12; H2 -0.45 -0.30 4.08; H3 1.08 -0.21 3.11; H4 -0.18 1.06 2.94; O5 -0.67 -0.73 2.06; H6 -0.56 -1.70 2.20; Rh(s) -0.49 -0.49 -0.14; O(l) -0.49 -3.35 1.20; O(l) -0.50 2.64 1.23; O(l) 2.03 1.06 1.14"}, "run_times": ["a search for a fragment's layers with the learned potential PET-MAD (84 atoms): 712 s on 16 vCPUs (AMD EPYC).", "anneals by molecular dynamics, and relaxations with a learned potential, and not DFT (76 atoms): 110 s on one shared H100.", "relaxations with a learned potential, and not DFT, 2 runs (76 to 82 atoms): 1 s each on one shared H100.", "rev-vdW-DF2 relaxation of a slab in our DFT code, 9 runs (76 to 82 atoms): 27 to 351 s each on 16 vCPUs (AMD EPYC, Intel Xeon).", "rev-vdW-DF2 single point on a slab in our DFT code, with a search for lower electronic states, 4 runs (76 to 82 atoms): 28 to 1,339 s each on 16 vCPUs (AMD EPYC, Intel Xeon).", "a search for a fragment's poses with the learned potential PET-MAD (70 atoms): 238 s on 16 vCPUs (AMD EPYC).", "a search for a fragment's poses among spectators with the learned potential PET-MAD (82 atoms): 383 s on 16 vCPUs (Intel Xeon).", "r²SCAN+rVV10 single point on a slab in our DFT code, with a search for lower electronic states, 2 runs (76 to 82 atoms): 192 to 603 s each on 16 vCPUs (AMD EPYC, Intel Xeon).", "optB88-vdW single point on a slab in our DFT code, with a search for lower electronic states, 2 runs (76 to 82 atoms): 63 to 74 s each on 16 vCPUs (AMD EPYC).", "RPBE single point on a slab in our DFT code, with a search for lower electronic states, 2 runs (76 to 82 atoms): 41 to 48 s each on 16 vCPUs (AMD EPYC).", "rev-vdW-DF2 force constants of an adsorbate by finite differences in our DFT code (82 atoms): 1,127 s on 16 vCPUs (Intel Xeon)."]}